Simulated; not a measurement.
{"material": "PbHf₀.₇₅Sn₀.₂₅O₃/KTa₀.₇₅Nb₀.₂₅O₃ on NdScO₃(001)", "family": "junctions of perovskite oxides", "design": {"substrate": "NdScO3", "face": "001", "first": "PbHf0.75Sn0.25O3", "second": "KTa0.75Nb0.25O3"}, "junction": "PbHf₀.₇₅Sn₀.₂₅O₃/KTa₀.₇₅Nb₀.₂₅O₃ on NdScO₃(001)", "structure": "perovskite", "substrate": "NdScO₃", "face": "(001)", "method": {"program": "dft", "version": "0.2.0 for most permittivities and relaxations of superlattices", "settings": "PAW at 520 eV. Each layer is relaxed in r²SCAN as a strained bulk crystal. Its band edges are those of a dielectric-dependent hybrid, which is PBE0 with its share of exact exchange set once to the inverse of the layer's electronic permittivity in r²SCAN. r²SCAN adds the shifts from a finer k-mesh and from spin–orbit coupling. The potentials at the atoms of an r²SCAN superlattice line up the two layers, whose middles are held while the interfaces relax, and the barriers are the mean of its two interfaces'."}, "check_against_measurements": {"summary": "The barrier for holes was compared with five measured junctions (Schafranek et al., 2011; Treske et al., 2015; Baniecki et al., 2017; Kim et al., 2019; Hoffmann et al., 2026), which are too few for a verdict. Two of the five are photoemission values that their authors think 0.3 and 0.4 eV too small, and two more junctions were left out since laboratories disagree. Its mean error was 0.58 eV in a value, more than the measured values' mean size of 0.34 eV, and 0.43 eV in a change between two junctions, which beats predicting no change (0.73 eV) only through one of the five. Two barriers calculated as 1.1 eV were measured as 0.16 and 0.30 eV, and one calculated as −0.54 eV as 0.15 eV. HSE06, which hadn't been chosen beforehand, did better on the same five, with 0.37 eV in a value and 0.16 eV in a change. The barrier for electrons did worse than predicting no change, with a mean error of 1.2 eV on six junctions, whose values were derived from valence offsets and gaps, or from tunnelling fits that their authors call underestimates (Kim et al., 2017 and 2019; Cho et al., 2021). Alloys and the gaps are unchecked.", "properties": {"barrier for holes": {"bar": "missed, with too few cases, an error in a change of 0.43 eV, against a bar of 0.35 and 0.73 for predicting no change, and an error in a value of 0.58 eV, against a bar of 0.17", "least_change_taken_as_resolved": "0.75 eV"}}, "failed": {"barrier for electrons": "an error in a change of 0.83 eV, against a bar of 0.13 and 0.27 for predicting no change"}}, "warnings": "An alloy is one small ordered cell, the interfaces are undoped, and the atoms don't vibrate. Whether a layer could be grown, or would relax its strain, separate or take another structure, is untested. Each bulk layer keeps a centre of inversion, so a ferroelectric is calculated unpolarised. The superlattice's free planes can polarise. In five junctions with a titanate, barring their moves in the plane changed the r²SCAN line-up by up to 0.05 eV. Relaxed in the DFT code's r²SCAN, eleven alloys' lattice constants lay from 0.1% below to 0.8% above the interpolated ones, so an alloy's strains can be out by that much. Two B cations in equal amounts are in rock-salt order, whose gap may be far from a random alloy's. The layers share an AO plane at one interface and a BO₂ plane at the other, and the barriers are the mean of the two. Those planes leave no charge even where the cations' valences differ, so any electron gas is left out.", "definitions": "The barrier for electrons is the second layer's conduction edge less the first's, and that for holes is the first's valence edge less the second's. Of the four methods, the last is the result, and the only one that the check against measurements speaks of. The substrate only sets the lattice in the plane. Strain is positive under tension, against a lattice that in an alloy is interpolated linearly between calculated ones.", "barriers_from_the_first_layer_into_the_second_eV": {"r²SCAN": {"electrons": -0.867, "holes": 0.441}, "HSE06": {"electrons": -0.758, "holes": 0.683}, "dielectric-dependent hybrid": {"electrons": -0.693, "holes": 0.731}, "that hybrid with spin–orbit coupling": {"electrons": -0.406, "holes": 0.722}}, "calculated_alignment": "staggered (type II)", "layers": [{"material": "PbHf₀.₇₅Sn₀.₂₅O₃", "is_an_ordered_model_of_an_alloy": true, "strains_along_the_cell_vectors_in_the_plane_percent": [-2.02, -2.02], "principal_strains_in_the_plane_percent": [-2.02, -2.02], "strain_along_the_growth_percent": 2.08, "mean_bonds_A": {"Hf–O": 2.074, "Sn–O": 2.057}, "mean_B_O_B_angles_degrees": {"in the plane": 156.9, "across the plane": 166.5}, "electronic_permittivity_r2scan": 5.71, "share_of_exact_exchange": 0.175, "orbitals_of_the_edges_r2scan": {"valence": {"O 2p": 0.742, "Pb 6s": 0.243, "Pb 6p": 0.007}, "conduction": {"O 2s": 0.15, "O 2p": 0.042, "Hf 5s": 0.007, "Hf 5d": 0.04, "Pb 6p": 0.759}}, "gap_eV": {"r²SCAN": 2.676, "HSE06": 3.244, "dielectric-dependent hybrid": 3.404, "that hybrid with spin–orbit coupling": 3.08}, "structure_before_relaxing_A": {"symbols": ["O", "O", "O", "O", "O", "O", "O", "O", "O", "O", "O", "O", "Hf", "Hf", "Hf", "Sn", "Pb", "Pb", "Pb", "Pb"], "cell": [[5.683, 0.0, 0.0], [0.0, 5.683, 0.0], [0.0, 0.0, 8.302903]], "positions": [[1.278675, 1.562825, -0.207584], [4.120175, 1.278675, 0.207584], [1.562825, 4.404325, -0.207584], [4.404325, 4.120175, 0.207584], [0.284135, 0.0, 2.075726], [2.557365, 2.8415, 2.075726], [1.562825, 1.278675, 4.359035], [4.404325, 1.562825, 3.943868], [1.278675, 4.120175, 4.359035], [4.120175, 4.404325, 3.943868], [-0.284135, 0.0, 6.227177], [3.125635, 2.8415, 6.227177], [0.0, 0.0, 0.0], [2.8415, 2.8415, 0.0], [0.0, 0.0, 4.151452], [2.8415, 2.8415, 4.151452], [2.8415, 0.0, 2.075726], [0.0, 2.8415, 2.075726], [2.8415, 0.0, 6.227177], [0.0, 2.8415, 6.227177]]}, "structure_after_relaxing_A": {"symbols": ["O", "O", "O", "O", "O", "O", "O", "O", "O", "O", "O", "O", "Hf", "Hf", "Hf", "Sn", "Pb", "Pb", "Pb", "Pb"], "cell": [[5.683, 0.0, 0.0], [0.0, 5.683, 0.0], [-0.037195, -0.037106, 8.372462]], "positions": [[1.07018, 1.697533, 8.369493], [3.962724, 1.122259, 0.180149], [1.683081, 4.523635, 8.192313], [4.575625, 3.948361, 0.002969], [0.160246, -0.176493, 2.091592], [2.647222, 3.011768, 2.094615], [1.661318, 1.159767, 4.186504], [4.470976, 1.64424, 3.994102], [1.174829, 4.001655, 4.378359], [3.984488, 4.486128, 4.185958], [5.485559, 0.139387, 6.280869], [2.998583, 2.634126, 6.277847], [-0.0, -0.0, 0.0], [2.8415, 2.8415, 0.0], [-0.018597, -0.018553, 4.186231], [2.822903, 2.822947, 4.186231], [2.785192, -0.059687, 2.129899], [0.048703, 2.883067, 2.073827], [2.860613, 0.022581, 6.242562], [-0.085897, 2.762827, 6.298634]]}}, {"material": "KTa₀.₇₅Nb₀.₂₅O₃", "is_an_ordered_model_of_an_alloy": true, "strains_along_the_cell_vectors_in_the_plane_percent": [0.67, 0.67], "principal_strains_in_the_plane_percent": [0.67, 0.67], "strain_along_the_growth_percent": -0.24, "mean_bonds_A": {"Ta–O": 2.003, "Nb–O": 2.005}, "mean_B_O_B_angles_degrees": {"in the plane": 180.0, "across the plane": 180.0}, "electronic_permittivity_r2scan": 5.13, "share_of_exact_exchange": 0.195, "orbitals_of_the_edges_r2scan": {"valence": {"O 2p": 1.0}, "conduction": {"Ta 5d": 0.436, "Nb 4d": 0.558}}, "gap_eV": {"r²SCAN": 2.25, "HSE06": 3.169, "dielectric-dependent hybrid": 3.442, "that hybrid with spin–orbit coupling": 3.395}, "structure_before_relaxing_A": {"symbols": ["O", "O", "O", "O", "O", "O", "O", "O", "O", "O", "O", "O", "Ta", "Ta", "Ta", "Nb", "K", "K", "K", "K"], "cell": [[5.683, 0.0, 0.0], [0.0, 5.683, 0.0], [0.0, 0.0, 7.95093]], "positions": [[1.278675, 1.562825, -0.198779], [4.120175, 1.278675, 0.198779], [1.562825, 4.404325, -0.198779], [4.404325, 4.120175, 0.198779], [0.284142, 0.0, 1.987732], [2.557358, 2.8415, 1.987732], [1.278675, 1.562825, 4.174244], [4.120175, 1.278675, 3.776686], [1.562825, 4.404325, 4.174244], [4.404325, 4.120175, 3.776686], [-0.284142, 0.0, 5.963197], [3.125642, 2.8415, 5.963197], [0.0, 0.0, 0.0], [2.8415, 2.8415, 0.0], [0.0, 0.0, 3.975465], [2.8415, 2.8415, 3.975465], [2.8415, 0.0, 1.987732], [0.0, 2.8415, 1.987732], [2.8415, 0.0, 5.963197], [0.0, 2.8415, 5.963197]]}, "structure_after_relaxing_A": {"symbols": ["O", "O", "O", "O", "O", "O", "O", "O", "O", "O", "O", "O", "Ta", "Ta", "Ta", "Nb", "K", "K", "K", "K"], "cell": [[5.683, 0.0, 0.0], [0.0, 5.683, 0.0], [-8e-06, 0.000145, 7.964158]], "positions": [[1.420882, 1.420989, 7.964129], [4.262161, 1.420894, 4.4e-05], [1.420831, 4.262251, 7.964115], [4.26211, 4.262156, 2.9e-05], [4.6e-05, 4.1e-05, 1.990591], [2.841433, 2.841523, 1.990379], [1.419058, 1.419096, 3.982139], [4.263968, 1.419139, 3.982044], [1.419024, 4.264006, 3.982115], [4.263934, 4.264049, 3.982019], [5.682946, 0.000104, 5.973568], [2.84156, 2.841622, 5.97378], [0.0, -0.0, -0.0], [2.8415, 2.8415, -0.0], [-4e-06, 7.3e-05, 3.982079], [2.841496, 2.841573, 3.982079], [2.841512, 2.9e-05, 1.995056], [-1.6e-05, 2.841508, 1.995057], [2.84148, 0.000116, 5.969102], [9e-06, 2.841638, 5.969102]]}}], "superlattice": {"thicknesses_A": {"KTa₀.₇₅Nb₀.₂₅O₃": 21.9, "PbHf₀.₇₅Sn₀.₂₅O₃": 27.2}, "atoms_held": [1, 3, 6, 8, 11, 14, 17, 20, 23, 26, 29, 31, 34, 36, 39, 42, 45, 48, 51, 53, 56, 59, 63, 66, 70, 73, 76, 79, 82, 85, 89, 92, 95, 98, 102, 105, 108, 111, 115, 118], "structure_before_relaxing_A": {"symbols": ["O", "O", "O", "O", "O", "O", "O", "O", "O", "O", "O", "O", "O", "O", "O", "O", "O", "O", "O", "O", "O", "O", "O", "O", "O", "O", "O", "O", "O", "O", "O", "O", "O", "Ta", "Ta", "Ta", "Ta", "Ta", "Ta", "Ta", "Ta", "Nb", "Nb", "Nb", "K", "K", "K", "K", "K", "K", "K", "K", "K", "K", "K", "O", "O", "O", "O", "O", "O", "O", "O", "O", "O", "O", "O", "O", "O", "O", "O", "O", "O", "O", "O", "O", "O", "O", "O", "O", "O", "O", "O", "O", "O", "O", "O", "O", "O", "O", "O", "O", "O", "O", "Hf", "Hf", "Hf", "Hf", "Hf", "Hf", "Hf", "Hf", "Hf", "Hf", "Sn", "Sn", "Sn", "Pb", "Pb", "Pb", "Pb", "Pb", "Pb", "Pb", "Pb", "Pb", "Pb", "Pb", "Pb", "Pb"], "cell": [[5.683, 0.0, 0.0], [0.0, 5.683, 0.0], [-0.120906, -0.120196, 49.111936]], "positions": [[1.299984, 1.300648, 49.111907], [1.420882, 1.420989, 7.964129], [1.420874, 1.421134, 15.928287], [4.262153, 1.421039, 7.964202], [4.262145, 1.421184, 15.92836], [1.299933, 4.14191, 49.111893], [1.420831, 4.262251, 7.964115], [1.420823, 4.262396, 15.928273], [4.262102, 4.262301, 7.964187], [4.262094, 4.262446, 15.928345], [4.6e-05, 4.1e-05, 1.990591], [3.8e-05, 0.000186, 9.954749], [3e-05, 0.000331, 17.918907], [2.841433, 2.841523, 1.990379], [2.841425, 2.841668, 9.954537], [2.841417, 2.841813, 17.918695], [1.419058, 1.419096, 3.982139], [1.41905, 1.419241, 11.946297], [1.419042, 1.419386, 19.910455], [4.263968, 1.419139, 3.982044], [4.26396, 1.419284, 11.946202], [4.263952, 1.419429, 19.91036], [1.419024, 4.264006, 3.982115], [1.419016, 4.264151, 11.946273], [1.419008, 4.264296, 19.910431], [4.263934, 4.264049, 3.982019], [4.263926, 4.264194, 11.946177], [4.263918, 4.264339, 19.910335], [-5.4e-05, 0.000104, 5.973568], [-6.2e-05, 0.000249, 13.937726], [2.84156, 2.841622, 5.97378], [2.841552, 2.841767, 13.937938], [2.841544, 2.841912, 21.902096], [-0.0, -0.0, -0.0], [-8e-06, 0.000145, 7.964158], [-1.6e-05, 0.00029, 15.928316], [2.841492, 2.841645, 7.964158], [2.841484, 2.84179, 15.928316], [-4e-06, 7.3e-05, 3.982079], [-1.2e-05, 0.000218, 11.946237], [-2e-05, 0.000363, 19.910395], [2.841496, 2.841573, 3.982079], [2.841488, 2.841718, 11.946237], [2.84148, 2.841863, 19.910395], [2.841512, 2.9e-05, 1.995056], [2.841504, 0.000174, 9.959214], [2.841496, 0.000319, 17.923372], [-1.6e-05, 2.841508, 1.995057], [-2.4e-05, 2.841653, 9.959215], [-3.2e-05, 2.841798, 17.923373], [2.84148, 0.000116, 5.969102], [2.841472, 0.000261, 13.93326], [9e-06, 2.841638, 5.969102], [1e-06, 2.841783, 13.93326], [-7e-06, 2.841928, 21.897418], [1.098054, 1.725761, 23.991581], [1.060859, 1.688655, 32.364043], [1.023664, 1.651549, 40.736505], [3.953403, 1.113381, 24.174699], [3.916208, 1.076275, 32.547161], [3.879013, 1.039169, 40.919623], [3.962724, 1.122259, 0.180149], [1.710955, 4.551863, 23.814401], [1.67376, 4.514757, 32.186863], [1.636565, 4.477651, 40.559325], [4.566304, 3.939483, 23.997519], [4.529109, 3.902377, 32.369981], [4.491914, 3.865271, 40.742443], [4.575625, 3.948361, 0.002969], [0.150925, 5.497629, 26.086142], [0.11373, 5.460523, 34.458604], [0.076535, 5.423417, 42.831066], [2.637901, 3.00289, 26.089165], [2.600706, 2.965784, 34.461627], [2.563511, 2.928678, 42.834089], [1.651997, 1.150889, 28.181054], [1.614802, 1.113783, 36.553516], [1.577607, 1.076677, 44.925978], [4.461655, 1.635362, 27.988652], [4.42446, 1.598256, 36.361114], [4.387265, 1.56115, 44.733576], [1.165508, 3.992777, 28.372909], [1.128313, 3.955671, 36.745371], [1.091118, 3.918565, 45.117833], [3.975167, 4.47725, 28.180508], [3.937972, 4.440144, 36.55297], [3.900777, 4.403038, 44.925432], [5.513433, 0.167615, 21.902957], [5.476238, 0.130509, 30.275419], [5.439043, 0.093403, 38.647881], [5.401848, 0.056297, 47.020343], [2.989262, 2.625248, 30.272397], [2.952067, 2.588142, 38.644859], [2.914872, 2.551036, 47.017321], [-0.009321, -0.008878, 23.99455], [-0.046516, -0.045984, 32.367012], [-0.083711, -0.08309, 40.739474], [2.832179, 2.832622, 23.99455], [2.794984, 2.795516, 32.367012], [2.757789, 2.75841, 40.739474], [2.8415, 2.8415, 0.0], [-0.027918, -0.027431, 28.180781], [-0.065113, -0.064537, 36.553243], [-0.102308, -0.101643, 44.925705], [2.813582, 2.814069, 28.180781], [2.776387, 2.776963, 36.553243], [2.739192, 2.739857, 44.925705], [2.775871, 5.614435, 26.124449], [2.738676, 5.577329, 34.496911], [2.701481, 5.540223, 42.869373], [0.039382, 2.874189, 26.068377], [0.002187, 2.837083, 34.440839], [-0.035008, 2.799977, 42.813301], [2.888487, 0.050809, 21.86465], [2.851292, 0.013703, 30.237112], [2.814097, -0.023403, 38.609574], [2.776902, -0.060509, 46.982036], [5.587782, 2.753949, 30.293184], [5.550587, 2.716843, 38.665646], [5.513392, 2.679737, 47.038108]]}, "structure_after_relaxing_A": {"symbols": ["O", "O", "O", "O", "O", "O", "O", "O", "O", "O", "O", "O", "O", "O", "O", "O", "O", "O", "O", "O", "O", "O", "O", "O", "O", "O", "O", "O", "O", "O", "O", "O", "O", "Ta", "Ta", "Ta", "Ta", "Ta", "Ta", "Ta", "Ta", "Nb", "Nb", "Nb", "K", "K", "K", "K", "K", "K", "K", "K", "K", "K", "K", "O", "O", "O", "O", "O", "O", "O", "O", "O", "O", "O", "O", "O", "O", "O", "O", "O", "O", "O", "O", "O", "O", "O", "O", "O", "O", "O", "O", "O", "O", "O", "O", "O", "O", "O", "O", "O", "O", "O", "Hf", "Hf", "Hf", "Hf", "Hf", "Hf", "Hf", "Hf", "Hf", "Hf", "Sn", "Sn", "Sn", "Pb", "Pb", "Pb", "Pb", "Pb", "Pb", "Pb", "Pb", "Pb", "Pb", "Pb", "Pb", "Pb"], "cell": [[5.683, 0.0, 0.0], [0.0, 5.683, 0.0], [-0.120906, -0.120196, 49.111936]], "positions": [[1.213012, 1.322833, 48.995876], [1.420882, 1.420989, 7.964129], [1.400887, 1.414484, 15.927017], [4.262153, 1.421039, 7.964202], [4.243894, 1.423578, 15.931286], [1.329266, 4.234612, 48.916208], [1.420831, 4.262251, 7.964115], [1.401564, 4.265377, 15.921228], [4.262102, 4.262301, 7.964187], [4.243749, 4.256465, 15.926175], [0.030253, -0.042443, 1.964974], [3.8e-05, 0.000186, 9.954749], [-0.018088, -0.014243, 17.916042], [2.824192, 2.853516, 2.026624], [2.841425, 2.841668, 9.954537], [2.808043, 2.846078, 17.911873], [1.412898, 1.387737, 3.979491], [1.41905, 1.419241, 11.946297], [1.399797, 1.402049, 19.913084], [4.277561, 1.388614, 3.964667], [4.26396, 1.419284, 11.946202], [4.240524, 1.423497, 19.865115], [1.420022, 4.241767, 4.000822], [1.419016, 4.264151, 11.946273], [1.390514, 4.262381, 19.936825], [4.264193, 4.243902, 3.984286], [4.263926, 4.264194, 11.946177], [4.223951, 4.265788, 19.902882], [-0.002445, -0.007664, 5.971402], [-6.2e-05, 0.000249, 13.937726], [2.845792, 2.826112, 5.98297], [2.841552, 2.841767, 13.937938], [2.859996, 2.764999, 21.878401], [-0.007416, 0.011631, 0.002021], [-8e-06, 0.000145, 7.964158], [0.077839, -0.00134, 15.923727], [2.841492, 2.841645, 7.964158], [2.918532, 2.84169, 15.927004], [0.002894, 0.101456, 3.99514], [-1.2e-05, 0.000218, 11.946237], [0.106088, 0.004982, 19.905239], [2.839958, 2.958968, 3.970037], [2.841488, 2.841718, 11.946237], [2.950804, 2.846699, 19.910789], [2.839919, 0.039143, 1.993328], [2.841504, 0.000174, 9.959214], [2.882902, 3.9e-05, 17.903603], [-0.004124, 2.86141, 1.99174], [-2.4e-05, 2.841653, 9.959215], [0.043613, 2.840395, 17.909485], [2.843598, 0.030794, 5.977681], [2.841472, 0.000261, 13.93326], [-0.000237, 2.864035, 5.97893], [1e-06, 2.841783, 13.93326], [0.046281, 2.856193, 21.919142], [1.144382, 1.688665, 24.091529], [1.060859, 1.688655, 32.364043], [1.025181, 1.644815, 40.735683], [3.965485, 1.123934, 24.022051], [3.916208, 1.076275, 32.547161], [3.874278, 1.033453, 40.912037], [4.227446, 1.311965, -0.019561], [1.729011, 4.568528, 23.824062], [1.67376, 4.514757, 32.186863], [1.63078, 4.470515, 40.569772], [4.523131, 3.992771, 24.086425], [4.529109, 3.902377, 32.369981], [4.487876, 3.864008, 40.738973], [4.380248, 4.214158, -0.130926], [0.156576, 5.501237, 26.09077], [0.11373, 5.460523, 34.458604], [0.063426, 5.421895, 42.83705], [2.642599, 3.022034, 26.102093], [2.600706, 2.965784, 34.461627], [2.575151, 2.909906, 42.834708], [1.661293, 1.146084, 28.180849], [1.614802, 1.113783, 36.553516], [1.60554, 1.033378, 44.921519], [4.466393, 1.640256, 27.999614], [4.42446, 1.598256, 36.361114], [4.413488, 1.580452, 44.779029], [1.169117, 3.997812, 28.378157], [1.128313, 3.955671, 36.745371], [1.04136, 3.866152, 45.083227], [3.968643, 4.487558, 28.185045], [3.937972, 4.440144, 36.55297], [3.874172, 4.419602, 44.933729], [5.551193, 0.019634, 21.87143], [5.48583, 0.132017, 30.276956], [5.439043, 0.093403, 38.647881], [5.484381, -0.011546, 47.028565], [2.98789, 2.631391, 30.275058], [2.952067, 2.588142, 38.644859], [2.880772, 2.552385, 46.976262], [0.017476, -0.00764, 24.0042], [-0.046516, -0.045984, 32.367012], [-0.087567, -0.083932, 40.740063], [2.836512, 2.84724, 24.011783], [2.794984, 2.795516, 32.367012], [2.757068, 2.754182, 40.734656], [2.83629, 2.85704, -0.031729], [-0.02758, -0.024176, 28.183971], [-0.065113, -0.064537, 36.553243], [-0.111694, -0.1065, 44.938391], [2.815924, 2.8146, 28.186967], [2.776387, 2.776963, 36.553243], [2.730856, 2.736657, 44.916649], [2.777647, 5.603076, 26.131112], [2.738676, 5.577329, 34.496911], [2.692267, 5.536952, 42.858277], [0.04627, 2.878661, 26.053049], [0.002187, 2.837083, 34.440839], [-0.039352, 2.806044, 42.819474], [2.964175, 0.056384, 22.029995], [2.845629, 0.008855, 30.233305], [2.814097, -0.023403, 38.609574], [2.727027, -0.021133, 47.000957], [5.589141, 2.754288, 30.293846], [5.550587, 2.716843, 38.665646], [5.494075, 2.717798, 47.020003]]}}, "run_times": ["r²SCAN relaxation of a strained layer in the DFT code, 4 runs (20 atoms): 26 to 158 s each on 16 vCPUs (AMD EPYC, Intel Xeon).", "r²SCAN bands and permittivity of a strained layer in the DFT code (20 atoms): 248 s on 16 vCPUs (Intel Xeon).", "r²SCAN, HSE06, dielectric-dependent hybrid and spin–orbit levels of a strained layer in the DFT code, 2 runs (20 atoms): 117 to 378 s each on 16 vCPUs (AMD EPYC, Intel Xeon).", "r²SCAN bands and permittivity of a strained layer in the DFT code (20 atoms): 474 s on 16 vCPUs (Intel Xeon).", "r²SCAN relaxation of the superlattice (120 atoms): 545 s on 16 vCPUs (Intel Xeon)."]}